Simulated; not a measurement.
{"film": "amorphous Ga–Zn oxide (Ga:Zn = 1:2)", "defect": "an oxygen vacancy", "series": "Oxygen vacancies in amorphous Ga–Zn oxide (Ga:Zn = 1:2), from site to site", "method": "Plane-wave PAW DFT in our DFT code, at the one k-point (¼, ¼, ¼) and at the film's own fixed lattice. r²SCAN found the structures, with the middle of a smooth cutoff at 330 eV in the searches and then at 540 eV. HSE06, DD-PBE0 and HISS are single points at those structures, at 510 eV. DD-PBE0 has 1/ε∞ = 0.302 of exact exchange, by the film's calculated ε∞, and HISS is a double range-separated hybrid. An even number of electrons was relaxed without spin, and then tested for a lower magnetic state in r²SCAN, but in the hybrids only at saddles with a narrow gap. \"HSE06, relaxed\" is no single point, but has each structure converged again in HSE06. At each charge DFT relaxed starting structures about the site, and for a full shell that stayed there a learned potential proposed more. The lowest form at the site was taken, which needn't be the lowest in the cell. Where hops were searched, it then settled, step by step, into any lower minimum that it reaches with its electrons kept, either over less than 0.2 eV or, if that minimum is no hop away, by a way no higher than its lowest hop. Values are for the settled form unless they say otherwise. A vacancy lies at that O site of the perfect film which is left over when all O are matched to those by the least movement, so it can move while trapped electrons stay on some of the same metals. An ionised one often settles at another site, and its main level then includes that move. Annealing, which wasn't done, would let an ionised one find lower sites and the glass close up further about it, and so raise its levels. A formation energy has the Fermi level at the conduction edge, counts O from ½O₂ and H from ½H₂ at rest, and has Kumagai and Oba's correction for a charge's images. A level (q/q′) is the Fermi level at which those charges tie. Levels are counted from the same method's conduction edge in the perfect cell, with its atoms at rest, so a negative one is in the gap and a positive one in the band. That edge is at Γ, from a 2×2×2 mesh. Electrons that spread over more than a quarter of the atoms are the band's, and give no value. Atoms' shares and charges, lengths and harmonic wavenumbers are r²SCAN's. A free energy adds the ideal gas and three modes for each atom that comes or goes, and no other change in the film's vibrations or edges. To see whether the glass itself had relaxed, each full shell's form was undone, with any missing O put back in the best of up to 25 holes. A form one hop away wasn't, and may include such a gain. It's the end of one of the lowest few hops, and others may end lower. In, Ga and Zn count as bonded to O within 2.65, 2.35 and 2.5 Å, and to H within 2.45, 2.2 and 2.25. A bond to O is broken or made if it passes that by 0.15 Å on both sides. Coordinates are in Å from the O, the vacant site, the H or the middle of two H.", "film's_making": "The film is modelled by 7 cubic, periodic and stoichiometric cells of 156 atoms, with no surface and no hydrogen of their own. A learned potential cooled each from a melt, at 30 K/ps from 1,900 to 700 K, at no pressure. Most compositions were cooled more slowly, but those like this one then tend to crystallise. 1 more of this film's cells was dropped for beginning to crystallise. r²SCAN relaxed the cells to zero pressure, though a cube keeps a shear stress of about 1 GPa, and aged them: it put a vacancy (neutral, and +2) or a proton at each O, or a hydride beside each metal atom, relaxed, undid that and relaxed again, and kept any form that was over 0.04 eV lower with no O–O or metal–metal bond. A wider search can still find lower ones. A sputtered or ALD film isn't made so, and its structure may differ.", "known_errors": "At 34 sites r²SCAN's search was repeated with twice the effort and another seed. Of their 60 forms, 49 kept their energy within 0.05 eV. Seven came out lower, by up to 0.4 eV (about 30% of r²SCAN's gap), and four higher, by up to 0.75. Forms in five compositions were relaxed again in cells eight times as large, in r²SCAN at the lower cutoff and with no new search. Some bare vacancies then gave their electrons to the band, and fell by 0.4 to 1.5 eV (30% of r²SCAN's gap or more), so the small cell can hold forms that a film wouldn't. They were all three neutral ones whose filled level lay within 0.3 eV of the conduction edge, three of 13 from there to 0.7, and seven of nine at +1 within 0.6, but none of 13 deeper forms. With electrons kept at the defect, 39 levels moved by 0.05 eV (root mean square; 4% of that gap), and 81 formation energies by 0.06, but 20 others, in which more than five atoms move over 0.5 Å, by 0.18 (15%). At the same structures, 16 r²SCAN levels differed in VASP by 0.04 eV, and 40 formation energies by 0.07 (root mean squares; 3 and 5% of the gap). From each method's conduction edge, 29 levels lay on average 0.57 eV higher in r²SCAN than in the RPA with G₀W₀'s edge, and 0.40 higher in HSE06 (19 and 14% of G₀W₀'s gap). DD-PBE0's and HISS's differed from the RPA's by 2 and 5% of it (root mean squares), though their gaps are 17% wider. Where the ionised vacancy barely stays at its site, how far it settles depends on the search. ", "lab_check": "We found no measured thermodynamic level or formation energy of this defect in an amorphous film, so those and their trends with composition are unchecked. In crystalline ZnO, each method makes the vacancy deep, with no stable +1 charge, as is observed. Its filled level's depth there was 32% (1.0 eV) less than its absorption peak's energy in HSE06, which misses our bar of 0.8 eV, and 9 to 11% less in DD-PBE0 and HISS. With no bar set, 53 neutral vacancies' filled levels in amorphous InGaZnO₄ were compared with the mean optical depths of states in two sorts of transistor, which were put down to vacancies only by comparison with DFT. On average HSE06's were 17 and 31% too shallow, DD-PBE0's 36 and 13% too deep, and HISS's within 15%. HSE06's gap of amorphous InGaZnO₄ is 21% under measured ones, and DD-PBE0's and HISS's are 8 to 9% over.", "cell": {"atoms": "Ga24 Zn48 O84", "side_Å": 12.62, "film's_density_g/cm³": 5.14}, "site": "cell 7, site 140 (GaZn2), an O that was chosen at random, apart from its cell's others", "that_O_in_the_perfect_film": {"its_metals_(and_how_many_O_each_has)": "Ga at 1.82 Å (4 O), Zn at 1.89 Å (4 O), Zn at 1.93 Å (4 O)", "Bader_charge_e": -1.29, "electron's_potential_energy_over_the_mean_at_O_eV": 0.2, "atoms_within_3.5_Å_xyz": "O 0.00 0.00 0.00; Ga -1.47 1.02 0.32; Zn 0.74 -1.18 1.28; Zn 1.16 0.51 -1.45; O -1.53 1.42 2.09; O -0.21 0.48 -2.93; O 2.26 -1.16 -1.69; O -1.52 2.56 -0.71; O -3.15 0.25 0.16; O 1.35 -2.90 0.46; O 2.50 -0.54 2.05; O -2.13 -1.69 -1.87; Zn 0.19 2.44 2.22; Ga -0.80 -1.31 -3.04; O 2.29 2.08 -1.50; O 1.95 2.45 1.45"}, "cell's_gap_eV": {"r²SCAN": 1.58, "HSE06": 2.79, "DD-PBE0": 4.0, "HISS": 3.7, "HSE06, relaxed": 2.82}, "calculated_static_permittivity_in_the_correction": 10.6, "charges": [{"charge": "+2", "starting_structures": "28, of which 3 went to another place or bonding", "film's_change": {"furthest_move": "Zn by 1.21 Å", "move_over_0.5_Å": "7 Zn, 6 O and 1 Ga", "bonds_broken": "1 Ga–O and 5 Zn–O", "bonds_made": "10 Zn–O"}, "atoms_within_3.5_Å_xyz": "Zn 1.11 -0.90 0.83; O 1.82 -0.93 -0.96; Ga -2.14 1.44 0.26; O 0.01 -1.20 2.40; O -1.74 -1.42 -1.57; O -1.64 1.43 1.94; O -0.05 0.55 -3.00; Zn 1.87 0.50 -2.37; O 1.77 2.27 1.23; Zn 0.11 2.40 2.17; Ga -0.62 -1.24 -3.02; O -1.72 2.75 -0.85; O 2.64 -0.56 2.09; O 1.45 -3.03 0.64; O -3.46 0.24 0.10", "formation_energy_eV": {"r²SCAN": 4.73, "HSE06": 5.22, "DD-PBE0": 6.35, "HISS": 6.48, "HSE06, relaxed": 5.26}, "of_which_the_images'_correction_in_r²SCAN_eV": 0.35, "a_lower_form_one_hop_away": {"hop": "the vacancy moves", "barrier_in_r²SCAN_eV": 0.55, "formation_energy_eV": {"r²SCAN": 3.48, "HSE06": 3.97, "DD-PBE0": 5.03, "HISS": 5.01, "HSE06, relaxed": 3.97}}}, {"charge": "+1", "starting_structures": "5, of which 1 gave electrons to the conduction band", "film's_change": {"furthest_move": "Zn by 1.18 Å", "move_over_0.5_Å": "8 Zn and 5 O", "bonds_broken": "1 Ga–O and 5 Zn–O", "bonds_made": "8 Zn–O"}, "trapped_electrons'_Kohn–Sham_level_eV": {"r²SCAN": -0.71, "HSE06": -1.37, "DD-PBE0": -2.46, "HISS": -1.97, "HSE06, relaxed": -1.37}, "formation_energy_eV": {"r²SCAN": 4.67, "HSE06": 4.97, "DD-PBE0": 5.63, "HISS": 5.97, "HSE06, relaxed": 4.99}, "of_which_the_images'_correction_in_r²SCAN_eV": 0.04}, {"charge": "0", "starting_structures": "28", "film's_change": {"furthest_move": "Zn by 0.90 Å", "move_over_0.5_Å": "2 Zn and 1 O", "bonds_broken": "1 Ga–O and 1 Zn–O", "bonds_made": "3 Zn–O"}, "atoms_within_3.5_Å_xyz": "Zn 0.68 -0.67 0.89; Ga -1.24 0.95 0.28; Zn 1.01 0.52 -1.32; O -1.51 1.41 2.04; O 1.28 -2.64 0.43; O 2.19 -1.10 -1.68; O 0.03 -1.40 2.63; O -1.42 2.55 -0.70; O -3.00 0.24 0.10; O -0.14 0.48 -2.98; O 2.42 -0.46 1.87; O -1.96 -1.64 -1.84; O 2.16 2.10 -1.46; Zn 0.21 2.46 2.28; Ga -0.71 -1.33 -3.12; O 1.92 2.51 1.43", "trapped_electrons'_Kohn–Sham_level_eV": {"HSE06": -2.36, "DD-PBE0": -3.47, "HISS": -3.03, "HSE06, relaxed": -2.33}, "formation_energy_eV": {"r²SCAN": 3.66, "HSE06": 3.55, "DD-PBE0": 3.67, "HISS": 4.04, "HSE06, relaxed": 3.55}}], "level_(+2/0)_from_the_conduction_edge_eV": {"r²SCAN": -0.54, "HSE06": -0.84, "DD-PBE0": -1.34, "HISS": -1.22, "HSE06, relaxed": -0.85}, "that_level_with_the_lower_forms_one_hop_away_eV": {"r²SCAN": 0.09, "HSE06": -0.21, "DD-PBE0": -0.68, "HISS": -0.48, "HSE06, relaxed": -0.21}, "stable_charge_at_the_conduction_edge,_before_any_hop": {"r²SCAN": "0", "HSE06": "0", "DD-PBE0": "0", "HISS": "0", "HSE06, relaxed": "0"}, "those_methods_agree_on_it": true, "levels_with_every_charge_at_the_chosen_site_eV": {"(+2/+1)": {"r²SCAN": -0.07, "HSE06": -0.25, "DD-PBE0": -0.72, "HISS": -0.51, "HSE06, relaxed": -0.27}, "(+1/0)": {"r²SCAN": -1.0, "HSE06": -1.42, "DD-PBE0": -1.96, "HISS": -1.93, "HSE06, relaxed": -1.44}}, "correlation_energy_U_there,_the_second_electron's_level_less_the_first's_eV": {"r²SCAN": -0.94, "HSE06": -1.17, "DD-PBE0": -1.25, "HISS": -1.42, "HSE06, relaxed": -1.18}, "notes": ["In r²SCAN, the other charge is the stable one after that hop."], "note_on_the_runs": "A run of rough relaxations has up to four, with the time of all and the steps of the longest.", "run_times": ["rough r²SCAN relaxations of a search, in our DFT code, 41 runs (155 to 156 atoms): 52 to 1,442 s each on 4 vCPUs (AMD EPYC, Intel Xeon).", "relaxations with a learned potential, and not DFT, 2 runs (155 atoms): 4 to 5 s each on one shared H100.", "r²SCAN relaxation and single point, in our DFT code, 3 runs (155 atoms): 139 to 733 s each on 8 vCPUs (AMD EPYC, Intel Xeon).", "single points in HSE06, DD-PBE0, HISS, with the search for lower states, in our DFT code, 3 runs (155 atoms): 41 to 140 s each on one H100.", "HSE06 relaxation and single point, in our DFT code, 3 runs (155 atoms): 24 to 68 s each on one H100.", "the molecule O₂ in each method, in our DFT code (2 atoms): 43 s on one H200.", "r²SCAN force constants by finite differences, in our DFT code (156 atoms): 652 s on 8 vCPUs (Intel Xeon).", "rough r²SCAN relaxations of a search, in our DFT code (156 atoms): 7 s on one H200.", "r²SCAN relaxation and single point, in our DFT code (156 atoms): 10 s on one H200.", "single points in HSE06, DD-PBE0, HISS, with the search for lower states, in our DFT code (156 atoms): 34 s on one H200.", "HSE06 relaxation and single point, in our DFT code (156 atoms): 20 s on one H200.", "single points in r²SCAN, HSE06, DD-PBE0, HISS, with the search for lower states, in our DFT code (156 atoms): 102 s on one H200.", "single points in HSE06, with the search for lower states, in our DFT code (156 atoms): 30 s on one H200."]}